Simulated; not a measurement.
{"formula": "Li3Sc(BO3)2", "space_group": "P2_1/c", "property": "phonon spectrum", "method": {"name": "harmonic phonons by finite displacements in r²SCAN", "program": "The DFT code for the forces and phonopy 4.13 for the interpolation, with our own scripts for the force constants and sums", "known_error": "In our tests of r²SCAN on insulators without moments, the highest optical frequency at Γ, without any longitudinal shift, was typically 1.3% from the measured one (91 crystals) and the entropy at 298 K 1.2% (62), with nine in ten within about 6 and 4%, but one soft polar mode was 30% too low."}, "notes": ["The force constants are from frozen waves at 8 distinct wavevectors, on a superlattice that is at least 9 Å across.", "The LO–TO splitting is from Born charges and ε∞ found by perturbation theory with r²SCAN.", "The optical frequencies at Γ are without the shift of the longitudinal modes.", "On a superlattice under 10 Å across the displacements may be off by 5% or more, since it has few of the long waves on which they rest.", "The sums over the modes are given whether or not the crystal survives to each temperature, and leave out anharmonicity and thermal expansion.", "An instability between the calculated wavevectors could be missed, as could a weak one to a uniform strain.", "The Debye temperature is that of a Debye spectrum with the same mean frequency, and can lie far from the usual one, which rests on the sound waves.", "The dispersion's lines are in the reciprocal axes of the conventional cell, and run from Γ up to the wave that doubles the primitive cell. A point with * is interpolated, which is least sure for the lowest branches, and can make a real mode imaginary. At ζ = 0 the longitudinal modes have their shift for that direction. On a superlattice under 10 Å across, a low mode with * can be off by half or more, as one was in our test of HfVGe.", "Wavevectors q are in the reciprocal axes of the conventional cell.", "The remaining notes are on the crystal's structure and ground state.", "The gap in r²SCAN is typically 20 to 30% too narrow, by our tests."], "structure": {"cell": {"a": 4.764, "b": 5.928, "c": 9.383, "beta": 119.84}, "sites": [["Li", "2a", 0, 0, 0], ["Li", "4e", 0.3128, 0.2509, 0.2965], ["Sc", "2c", 0, 0, 0.5], ["B", "4e", 0.3908, 0.6931, 0.3757], ["O", "4e", 0.1224, 0.7357, 0.3898], ["O", "4e", 0.3072, 0.2477, 0.4966], ["O", "4e", 0.3709, 0.5832, 0.2412]], "relaxed_in": "r²SCAN", "starting_structure": "a measured one from the Crystallography Open Database"}, "values": {"has_imaginary_modes": false, "highest_frequency_cm-1": 1412, "optical_frequencies_at_gamma_cm-1": [109, 119, 141, 152, 157, 174, 183, 184, 215, 225, 235, 254, 255, 260, 261, 284, 284, 286, 292, 302, 304, 310, 316, 322, 329, 333, 337, 343, 348, 354, 379, 381, 383, 394, 413, 446, 447, 448, 452, 470, 504, 535, 538, 540, 572, 609, 611, 614, 614, 644, 656, 671, 677, 726, 730, 756, 772, 947, 955, 962, 964, 1208, 1213, 1241, 1250, 1256, 1258, 1274, 1345], "highest_longitudinal_frequency_at_gamma_cm-1": 1412, "frequencies_at_zone_boundary_cm-1": {"q = (0, 0, 1/2)": [87, 87, 92, 92, 141, 141, 148, 148, 161, 161, 211, 211, 233, 233, 242, 242, 264, 264, 282, 282, 296, 296, 298, 298, 317, 317, 320, 320, 339, 339, 351, 351, 368, 368, 392, 392, 417, 417, 444, 444, 455, 455, 484, 484, 549, 549, 577, 577, 613, 613, 614, 614, 662, 662, 667, 667, 733, 733, 765, 765, 953, 953, 962, 962, 1226, 1226, 1245, 1245, 1265, 1265, 1359, 1359], "q = (0, 1/2, 0)": [100, 100, 114, 114, 130, 130, 177, 177, 185, 185, 200, 200, 215, 215, 245, 245, 256, 256, 270, 270, 293, 293, 299, 299, 308, 308, 324, 324, 341, 341, 358, 358, 379, 379, 398, 398, 440, 440, 446, 446, 454, 454, 509, 509, 535, 535, 557, 557, 605, 605, 614, 614, 652, 652, 675, 675, 737, 737, 779, 779, 953, 953, 963, 963, 1207, 1207, 1253, 1253, 1256, 1256, 1320, 1320], "q = (1/2, 0, 0)": [105, 116, 125, 127, 158, 163, 164, 184, 199, 202, 207, 223, 230, 247, 247, 248, 248, 265, 270, 279, 293, 296, 298, 299, 308, 320, 329, 330, 332, 338, 341, 347, 361, 366, 389, 395, 398, 422, 440, 442, 454, 466, 469, 495, 537, 538, 545, 555, 621, 622, 628, 634, 642, 645, 649, 660, 718, 732, 762, 767, 947, 956, 963, 965, 1227, 1227, 1229, 1244, 1268, 1292, 1378, 1403], "q = (1/2, 0, 1/2)": [107, 107, 133, 133, 155, 155, 169, 169, 194, 194, 210, 210, 238, 238, 246, 246, 261, 261, 270, 270, 292, 292, 310, 310, 317, 317, 331, 331, 336, 336, 359, 359, 363, 363, 379, 379, 412, 412, 440, 440, 458, 458, 476, 476, 539, 539, 558, 558, 619, 619, 628, 628, 642, 642, 656, 656, 725, 725, 765, 765, 948, 948, 965, 965, 1226, 1226, 1242, 1242, 1279, 1279, 1390, 1390], "q = (0, 1/2, 1/2)": [109, 109, 126, 126, 130, 130, 158, 158, 196, 196, 204, 204, 220, 220, 251, 251, 262, 262, 265, 265, 290, 290, 295, 295, 311, 311, 322, 322, 337, 337, 366, 366, 370, 370, 383, 383, 442, 442, 448, 448, 460, 460, 479, 479, 548, 548, 574, 574, 604, 604, 615, 615, 660, 660, 666, 666, 738, 738, 770, 770, 956, 956, 963, 963, 1214, 1214, 1250, 1250, 1257, 1257, 1326, 1326], "q = (1/2, 1/2, 1/2)": [109, 109, 158, 158, 170, 170, 194, 194, 195, 195, 226, 226, 230, 230, 244, 244, 261, 261, 285, 285, 291, 291, 301, 301, 304, 304, 334, 334, 342, 342, 355, 355, 370, 370, 379, 379, 403, 403, 444, 444, 463, 463, 475, 475, 543, 543, 544, 544, 620, 620, 621, 621, 648, 648, 649, 649, 726, 726, 765, 765, 950, 950, 962, 962, 1231, 1231, 1238, 1238, 1301, 1301, 1347, 1347], "q = (1/2, 1/2, 0)": [139, 139, 160, 160, 177, 177, 179, 179, 192, 192, 208, 208, 240, 240, 256, 256, 266, 266, 270, 270, 286, 286, 300, 300, 312, 312, 331, 331, 344, 344, 354, 354, 369, 369, 374, 374, 408, 408, 446, 446, 454, 454, 483, 483, 530, 530, 549, 549, 619, 619, 629, 629, 642, 642, 656, 656, 726, 726, 765, 765, 950, 950, 962, 962, 1227, 1227, 1236, 1236, 1299, 1299, 1352, 1352]}, "dispersion_cm-1": {"(ζ, 0, 0)": {"ζ = 0": [0, 0, 0, 109, 129, 141, 153, 157, 174, 183, 184, 215, 225, 235, 255, 260, 261, 269, 284, 286, 286, 292, 302, 304, 310, 316, 326, 333, 336, 343, 348, 353, 354, 379, 381, 390, 394, 425, 446, 447, 452, 470, 503, 535, 538, 538, 561, 572, 609, 611, 614, 618, 644, 661, 671, 677, 726, 730, 756, 772, 947, 955, 962, 964, 1208, 1241, 1244, 1250, 1257, 1274, 1345, 1390], "ζ = 1/4*": [80, 94, 122, 128, 143, 154, 167, 171, 190, 193, 205, 211, 223, 226, 237, 244, 258, 259, 283, 284, 289, 293, 295, 309, 317, 321, 323, 324, 333, 343, 348, 362, 362, 368, 378, 379, 404, 418, 442, 447, 460, 468, 480, 514, 534, 541, 553, 566, 615, 616, 624, 627, 643, 655, 656, 668, 722, 731, 759, 770, 950, 951, 963, 964, 1216, 1232, 1240, 1247, 1273, 1276, 1370, 1386], "ζ = 1/2": [105, 116, 125, 127, 158, 163, 164, 184, 199, 202, 207, 223, 230, 247, 247, 248, 248, 265, 270, 279, 293, 296, 298, 299, 308, 320, 329, 330, 332, 338, 341, 347, 361, 366, 389, 395, 398, 422, 440, 442, 454, 466, 469, 495, 537, 538, 545, 555, 621, 622, 628, 634, 642, 645, 649, 660, 718, 732, 762, 767, 947, 956, 963, 965, 1227, 1227, 1229, 1244, 1268, 1292, 1378, 1403]}, "(0, ζ, 0)": {"ζ = 0": [0, 0, 0, 110, 119, 141, 152, 159, 174, 183, 187, 215, 225, 235, 254, 260, 261, 261, 284, 284, 286, 292, 302, 309, 310, 317, 322, 329, 337, 343, 345, 354, 379, 381, 381, 383, 413, 440, 446, 447, 448, 463, 504, 529, 535, 538, 540, 575, 609, 611, 614, 614, 644, 656, 671, 677, 726, 756, 772, 787, 947, 956, 962, 964, 1208, 1213, 1241, 1250, 1258, 1267, 1316, 1345], "ζ = 1/4*": [51, 63, 98, 113, 128, 136, 162, 163, 170, 186, 192, 208, 221, 236, 245, 248, 260, 270, 274, 281, 285, 286, 300, 304, 313, 315, 320, 328, 333, 344, 353, 363, 375, 381, 388, 393, 419, 443, 447, 448, 451, 461, 503, 522, 535, 536, 546, 570, 607, 607, 614, 615, 647, 655, 672, 677, 728, 750, 774, 785, 949, 955, 963, 964, 1207, 1210, 1245, 1251, 1257, 1264, 1316, 1335], "ζ = 1/2": [100, 100, 114, 114, 130, 130, 177, 177, 185, 185, 200, 200, 215, 215, 245, 245, 256, 256, 270, 270, 293, 293, 299, 299, 308, 308, 324, 324, 341, 341, 358, 358, 379, 379, 398, 398, 440, 440, 446, 446, 454, 454, 509, 509, 535, 535, 557, 557, 605, 605, 614, 614, 652, 652, 675, 675, 737, 737, 779, 779, 953, 953, 963, 963, 1207, 1207, 1253, 1253, 1256, 1256, 1320, 1320]}, "(0, 0, ζ)": {"ζ = 0": [0, 0, 0, 109, 125, 141, 152, 157, 174, 183, 184, 215, 225, 238, 255, 260, 261, 267, 284, 285, 286, 292, 302, 304, 310, 316, 329, 333, 335, 343, 348, 354, 359, 379, 381, 394, 411, 437, 446, 447, 448, 452, 470, 515, 535, 538, 572, 591, 609, 611, 614, 619, 644, 657, 671, 677, 730, 741, 756, 772, 947, 955, 962, 964, 1208, 1241, 1245, 1250, 1257, 1274, 1345, 1368], "ζ = 1/4*": [46, 49, 82, 112, 123, 136, 150, 154, 171, 177, 190, 214, 225, 237, 247, 260, 264, 275, 275, 283, 288, 293, 299, 308, 311, 315, 325, 327, 334, 343, 348, 357, 367, 374, 375, 403, 406, 429, 445, 446, 452, 454, 474, 501, 541, 546, 574, 583, 610, 612, 614, 617, 652, 660, 668, 674, 730, 738, 759, 770, 949, 955, 962, 963, 1213, 1237, 1244, 1251, 1256, 1272, 1350, 1366], "ζ = 1/2": [87, 87, 92, 92, 141, 141, 148, 148, 161, 161, 211, 211, 233, 233, 242, 242, 264, 264, 282, 282, 296, 296, 298, 298, 317, 317, 320, 320, 339, 339, 351, 351, 368, 368, 392, 392, 417, 417, 444, 444, 455, 455, 484, 484, 549, 549, 577, 577, 613, 613, 614, 614, 662, 662, 667, 667, 733, 733, 765, 765, 953, 953, 962, 962, 1226, 1226, 1245, 1245, 1265, 1265, 1359, 1359]}}, "density_of_states": {"bin_width_cm-1": 100, "percent_of_modes": [1, 13, 18, 19, 10, 6, 11, 6, 0, 6, 0, 0, 8, 3, 0]}, "mean_frequency_cm-1": 517, "mean_frequency_by_element_cm-1": {"Li": 394, "Sc": 287, "B": 898, "O": 490}, "debye_temperature_of_the_mean_frequency_K": 991, "widest_gap_cm-1": 238, "branch_groups": [{"branches": 48, "range_cm-1": [0, 592], "kinetic_energy_percent": {"O": 47, "Li": 36, "Sc": 12}}, {"branches": 8, "range_cm-1": [604, 677], "kinetic_energy_percent": {"O": 81}}, {"branches": 4, "range_cm-1": [718, 787], "kinetic_energy_percent": {"B": 72, "O": 25}}, {"branches": 4, "range_cm-1": [946, 968], "kinetic_energy_percent": {"O": 98}}, {"branches": 6, "range_cm-1": [1206, 1301], "kinetic_energy_percent": {"B": 74, "O": 25}}, {"branches": 2, "range_cm-1": [1316, 1412], "kinetic_energy_percent": {"B": 70, "O": 29}}], "zero_point_energy_meV_per_atom": 96.1, "vibrational_free_energy_meV_per_atom": {"50 K": 96, "100 K": 95, "200 K": 90, "298 K": 79, "600 K": 14, "1000 K": -123}, "vibrational_entropy_J_per_K_mol_atoms": {"50 K": 0.4, "100 K": 2.4, "200 K": 8.2, "298 K": 13.7, "600 K": 26.9, "1000 K": 38.5}, "isochoric_heat_capacity_J_per_K_mol_atoms": {"50 K": 1.2, "100 K": 5.1, "200 K": 11.9, "298 K": 15.9, "600 K": 21.4, "1000 K": 23.4}, "isochoric_specific_heat_at_298_K_J_per_g_K": 1.04, "mean_on_site_force_constant_N_per_m": {"Li": 72, "Sc": 276, "B": 617, "O": 321}, "rms_displacement_along_one_axis_at_298_K_Å": {"Li": 0.12, "Sc": 0.07, "B": 0.073, "O": 0.086}, "rms_displacement_along_one_axis_at_0_K_Å": {"Li": 0.086, "Sc": 0.041, "B": 0.052, "O": 0.057}, "rms_displacement_by_axis_at_298_K_Å": {"Li": {"a": 0.111, "b": 0.118, "c": 0.115}, "Sc": {"a": 0.07, "b": 0.071, "c": 0.071}, "B": {"a": 0.07, "b": 0.077, "c": 0.07}, "O": {"a": 0.078, "b": 0.096, "c": 0.081}}}, "ground_state": {"method": "r²SCAN", "program": "dft", "energy_above_hull_meV_per_atom": 0, "magnetic_order": "none"}, "notes_on_the_results": {"notes": ["The zone's boundary is listed only where a wave doubles the cell. The softest mode there has 51% of its kinetic energy on O, 25% on Sc, 14% on Li and 10% on B, and moves the atoms mostly along b. Li moves furthest."]}, "run_times": {"this_property": ["r²SCAN single point, 43 runs (24 atoms, 48 k-points): 11 to 20 s each on 4 vCPUs (AMD EPYC), summing to 11 min.", "r²SCAN single point, 130 runs (48 atoms, 24 k-points): 11 to 21 s each on 16 vCPUs (AMD EPYC), summing to 33 min.", "r²SCAN DFPT permittivity and Born charges with their ground state (24 atoms, 40 k-points, further k-points of its own for the field's response): 11 s on 16 vCPUs (AMD EPYC).", "phonopy, phonon spectrum and thermal properties from given force constants (24 atoms): 8 s on 4 vCPUs (AMD EPYC).", "phonopy, phonon density of states from given force constants (24 atoms): 4 s on 4 vCPUs (AMD EPYC).", "phonopy, phonon dispersion from given force constants (24 atoms): 3 s on 4 vCPUs (AMD EPYC).", "Together these used 9.6 vCPU-hours."]}}